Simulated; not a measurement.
{"formula": "Nb3W2Mo3", "space_group": "Immm", "property": "relaxed structure and formation energy", "method": {"name": "r²SCAN", "program": "dft", "known_error": "On alloys and other crystals with few anions or none in our tests, it missed measured formation enthalpies by 0.05 eV per atom and volumes by 1.5% on average. Its competing phases and elements may have used any of our builds. Put on one zero, their energies agreed within 0.13 meV per atom in nine of ten, but about one magnetic run in fifty ended in another state."}, "notes": ["A learned potential took the relaxation's first steps, and DFT finished it. No distortion of lower symmetry was looked for, except any that an order of spins or orbitals brings, so the crystal may be unstable against one.", "The values with spin–orbit coupling rest on a further run, with no atom moved. All the others leave it out.", "The hull is built from a list of measured and predicted phases of these elements, in the same method. Most of those were relaxed by a learned potential and then loosely by DFT, which in a few left the potential's cell as it was.", "In our tests the cohesive energies of 22 transition metals missed by 0.4 eV per atom on average, and a compound carries its elements' errors in proportion.", "The states at the Fermi level are averaged over about 0.1 eV.", "A label such as Nb1 counts that element's sites, in the structure's order.", "The formation energy is relative to bcc Nb, bcc W and bcc Mo.", "Our list of phases has no other structure of this formula, so none was compared."], "values": {"formation_energy_eV_per_atom": -0.117, "energy_above_hull_meV_per_atom": 0, "cohesive_energy_eV_per_atom": 6.63, "band_gap_eV": 0.0, "states_at_fermi_level_per_eV_per_atom": 0.43, "unenhanced_sommerfeld_coefficient_mJ_per_K2_per_mol_of_atoms": 1.02, "density_g_per_cm3": 11.77, "volume_Å3_per_atom": 16.48, "magnetic_order": "none", "formation_energy_with_spin_orbit_eV_per_atom": -0.112, "band_gap_with_spin_orbit_eV": 0.0, "states_at_fermi_level_with_spin_orbit_per_eV_per_atom": 0.44, "dimensions_of_bonding": 3, "is_polar": false, "nearest_neighbours_Å": {"W–Mo": 2.7, "Nb–Mo": 2.77}, "neighbours": {"Nb1": "8 Mo (4 at 2.77 and 4 at 2.83 Å) and 6 Nb (2 at 3.20 and 4 at 3.21 Å)", "Nb2": "6 Mo (4 at 2.77 and 2 at 2.78 Å), 4 W (2 at 2.83 and 2 at 3.18 Å) and 4 Nb (2 at 3.20 and 2 at 3.21 Å)", "W": "4 Mo (2 at 2.70 and 2 at 3.20 Å), 6 W (4 at 2.77 and 2 at 3.20 Å) and 4 Nb (2 at 2.83 and 2 at 3.18 Å)", "Mo1": "8 Nb (4 at 2.77 and 4 at 2.78 Å) and 6 Mo (2 at 3.20 and 4 at 3.25 Å)", "Mo2": "4 W (2 at 2.70 and 2 at 3.20 Å), 6 Nb (4 at 2.77 and 2 at 2.83 Å) and 4 Mo (2 at 3.20 and 2 at 3.25 Å)"}, "lowest_mixture_of_other_formulas": [{"formula": "Nb4Mo5", "space_group": "P-3m1", "share_of_atoms": 0.625, "formation_energy_eV_per_atom": -0.133, "structure_is_by_analogy": true}, {"formula": "NbW3", "space_group": "Fm-3m", "share_of_atoms": 0.278, "formation_energy_eV_per_atom": -0.062, "structure_is_by_analogy": true}, {"formula": "Nb2W3Mo2", "space_group": "R-3m", "share_of_atoms": 0.097, "formation_energy_eV_per_atom": -0.093, "structure_is_from": "Alexandria"}], "energy_above_that_mixture_meV_per_atom": -8}, "structure": {"cell": {"a": 3.201, "b": 4.516, "c": 18.238}, "sites": [["Nb", "2a", 0, 0, 0], ["Nb", "4j", 0.5, 0, 0.3753], ["W", "4i", 0, 0, 0.2476], ["Mo", "2c", 0.5, 0.5, 0], ["Mo", "4j", 0.5, 0, 0.1282]], "relaxed_in": "r²SCAN", "before_relaxation": {"source": "a guess, made by putting other elements into another crystal's structure, and relaxing or resizing it with learned potentials", "space_group": "Immm", "cell": {"a": 3.205, "b": 4.525, "c": 18.304}, "sites": [["Nb", "2a", 0, 0, 0], ["Nb", "4j", 0.5, 0, 0.3753], ["W", "4i", 0, 0, 0.2474], ["Mo", "2c", 0.5, 0.5, 0], ["Mo", "4j", 0.5, 0, 0.1291]]}}, "notes_on_the_results": {"notes": ["The relaxed crystal is itself among the listed phases, one built by analogy with a form of V₃W₂Mo₃.", "No lower state came from starting with parallel spins."]}, "run_times": {"relaxation_and_ground_state": ["The learned potential PET-MAD, first guess at the structure, which DFT may not use (8 atoms): 17 s on 4 vCPUs (AMD EPYC).", "r²SCAN single point, 5 runs (8 atoms): from 9 s (336 k-points, light settings) to 15 s (336 k-points, spin-polarised, light settings) on 4 vCPUs (AMD EPYC), summing to 63 s.", "r²SCAN relaxation, 2 runs (8 atoms): 12 s (336 k-points, 6 steps) and 12 s (640 k-points, 4 steps) on 16 vCPUs (AMD EPYC).", "r²SCAN single point with band energies (8 atoms, 400 k-points, bands at 282 k-points): 9 s on 16 vCPUs (AMD EPYC).", "r²SCAN single point with density of states (8 atoms, 200 k-points, 1,600-point k-mesh for the density of states): 10 s on 16 vCPUs (AMD EPYC).", "r²SCAN+SOC single point with density of states (8 atoms, 200 k-points, 1,600-point k-mesh for the density of states): 31 s on 16 vCPUs (AMD EPYC).", "Together these used 25 vCPU-minutes."]}}